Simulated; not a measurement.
{"formula": "Li4UO5", "space_group": "I4/m", "property": "point defect", "of": {"defect": "C on O's site", "site": ["O", "2b", 0, 0, 0.5]}, "method": {"name": "HSE06 supercell at one k-point, with the atoms held where r²SCAN left them after a search in PBEsol, and corrected for its size", "program": "VASP 6.6.1, with our DFT code for the band gap and the permittivities, and pydefect 0.10.1 for the correction"}, "notes": ["The remaining notes are on the crystal's structure and ground state.", "Where empty 5f levels set the gap, that in r²SCAN can be far narrower than a hybrid functional's, and we haven't tested it against measurement.", "With spin–orbit coupling a gap in r²SCAN is usually too narrow, so it needn't be nearer the real one than the gap without."], "caution": "Some of these results are doubtful; see the notes after them.", "structure": {"cell": {"a": 6.689, "c": 4.44}, "sites": [["Li", "8h", 0.1854, 0.4191, 0], ["U", "2a", 0, 0, 0], ["O", "2b", 0, 0, 0.5], ["O", "8h", 0.0868, 0.7112, 0]], "relaxed_in": "r²SCAN", "starting_structure": "a calculated one from the Materials Project"}, "values": {"host_band_gap_eV": 4.03, "stable_charges": null, "transition_levels": [{"charges": "+4/+3", "above_valence_band_eV": 1.54, "below_conduction_band_eV": 2.49}, {"charges": "+3/0", "above_valence_band_eV": null, "below_conduction_band_eV": null}, {"charges": "0/-1", "above_valence_band_eV": 2.9, "below_conduction_band_eV": 1.13}, {"charges": "-1/-2", "above_valence_band_eV": 3.11, "below_conduction_band_eV": 0.92}]}, "ground_state": {"method": "r²SCAN", "program": "our DFT code", "energy_above_hull_meV_per_atom": 0, "magnetic_order": "none"}, "notes_on_the_results": {"notes": ["Charges from +4 to −2 were calculated, in a supercell of 80 atoms whose images lie 9.5 Å apart. There, at one mean-value k-point, away from Γ, VASP relaxed 28 defect structures with PBEsol, and then, with r²SCAN, the best at each charge that the defect held. A relaxation stops, often at its first step in the second functional, once it is predicted to gain under 4 meV more in the first or 8 meV in the second, and that gain is counted. One that runs out of steps may have up to 50 meV left. The size correction (after Kumagai and Oba) uses a static permittivity of 13 to 22 by axis. Of two sites it is on the one that is lowest at a charge of −2, by 0.53 eV in PBEsol. Its other charges were started only there, and on another site its levels may differ.", "VASP then ran HSE06 on seven of the defect's structures and on the perfect cell, with the atoms held. Those are the states that were stable in r²SCAN or might become so, and the hybrid hasn't tested any other charge. The valence-band top is the perfect cell's highest level, moved by r²SCAN's step from its k-point to the true top, and the gap of 4.0 eV is HSE06's by our DFT code. These values leave out spin–orbit coupling, which narrows the ground state's gap by 0.42 eV.", "The study in r²SCAN has these doubts. The closed shell at a charge of +2 came out unstable beside a stable open one, from whose structure it wasn't started. So a lower form or spin of it may have been missed, and its energy and levels aren't settled. That charge may be the lowest in mid-gap, so the energy there isn't settled. The hybrid ran only on its structures, so a level beside a charge of +2 isn't settled here either.", "As the Fermi level rises through the gap, the defect's charge seems to go from +4 to +3, then 0, then −1, then −2. (+4/+3) lies 1.54 eV above the valence-band top and 2.49 eV below the conduction-band bottom. (+3/0) isn't settled, and came out 2.72 eV above the valence-band top and 1.32 eV below the conduction-band bottom. It takes more than one electron at once (negative U), and there the charge +2 lies 0.42 eV higher and +1 lies 0.01 eV higher. (0/−1) lies 2.90 eV above the valence-band top and 1.13 eV below the conduction-band bottom. (−1/−2) lies 3.11 eV above the valence-band top and 0.92 eV below the conduction-band bottom.", "Counting from the valence-band top, the study from r²SCAN's energies, in the same gap, has (+4/+3) at 1.56 eV; (+3/0) at 2.51 eV; (0/−1) at 2.83 eV; (−1/−2) at 3.07 eV. Not all of that study's levels are settled.", "At a charge of −2, it has 2 U at 2.16 Å and 4 Li at 2.18 Å, where O had 4 Li at 2.17 Å and 2 U at 2.22 Å. At a charge of −1, with one unpaired electron and 59% of the atoms' spin on one C, it has 2 U at 2.17 Å and 4 Li at 2.21 Å, where O had 4 Li at 2.17 Å and 2 U at 2.22 Å. At a charge of 0, with two unpaired electrons and 60% of the atoms' spin on one C, it has 4 Li at 2.25 Å and 2 U at 2.32 Å, where O had 4 Li at 2.17 Å and 2 U at 2.22 Å. At a charge of +3, with one unpaired electron and 90% of the atoms' spin on one U, it has 2 O at 1.31 Å and 2 Li at 2.17 to 2.22 Å, where O had 4 Li at 2.17 Å and 2 U at 2.22 Å (of which 2 Li are now 3.65 to 3.88 Å away and 2 U are now 2.51 to 3.17 Å away), and lies 1.8 Å off the site, and one O atom has moved 0.9 Å off its site. At a charge of +4, it has 2 O at 1.30 Å and 2 Li at 2.16 to 2.31 Å, where O had 4 Li at 2.17 Å and 2 U at 2.22 Å (of which 2 Li are now 3.67 to 3.86 Å away and 2 U are now 2.56 to 3.15 Å away), and lies 1.7 Å off the site, and one Li atom has moved 0.9 Å away from the defect's site.", "At a charge of −1, HSE06 leaves a force of 1.8 eV/Å, net of any in the perfect cell, on an atom, so that state might gain up to some tenths of an eV by relaxing.", "Much of the conduction-band bottom lies on U, whose 5f levels r²SCAN misplaces, so the defect's levels are less sure than usual.", "No charge more positive than +4 was calculated, though it may reach one, so a level may be missing. Each charge's spin was chosen at a k-point that splits degenerate levels, and in PBEsol unless another came close there, so a higher one may be the true one. Only the nearest neighbours are listed, so longer bonds may be left out.", "The charge −1 is stable by only 0.10 eV, which is within this method's error, so it may not be stable at all. HSE06 often makes so wide a gap too narrow, by a few tenths of an eV or, in the widest, by over 2 eV, so levels may lie further from one edge or both than is given, and one just inside the true gap may be missed.", "The remaining notes are on the crystal's structure and ground state.", "Learned potentials relaxed some other structures of this formula and put them higher, and DFT didn't calculate them, so one may still be lower."], "on_the_method": {"known_error": "Only two deep acceptors' levels were checked, which were 0.06 and 0.13 eV deeper than measured."}}, "run_times": {"this_property": ["Our DFT code, r²SCAN single point (10 atoms, 96 k-points): 4 s on 4 vCPUs (AMD EPYC).", "Our DFT code, HSE06 single point with band energies (10 atoms, 5×5×5 k-mesh, bands at 5 k-points): 42 s on 16 vCPUs (AMD EPYC).", "Our DFT code, r²SCAN single point with band energies (10 atoms, 7×7×7 k-mesh, bands at 4 k-points): 9 s on 4 vCPUs (AMD EPYC).", "Our DFT code, r²SCAN DFPT Γ-point phonons, permittivity and Born charges with their ground state (10 atoms, 160 k-points, 640-point k-mesh for the field's response in a reduced basis, 1,024-point k-mesh for the sum of the electric susceptibility): 1.9 min on 16 vCPUs (AMD EPYC).", "pydefect, finite-size charge corrections, 35 runs: 2 to 3 s each on 4 vCPUs, summing to 74 s.", "Its runs, timed or not, include those on the perfect crystal, and the semilocal search for the defect's structures."]}}